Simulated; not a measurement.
{"formula": "Ba2Sr2Sb2S", "space_group": "I4/mmm", "property": "Bader charges", "method": {"name": "r²SCAN+rVV10, with Bader's analysis of the density", "program": "our DFT code", "known_error": "In our tests on over 100 crystals, our DFT code's and VASP's mean charges of an element differed by 0.01 e in the median, and by about 0.3 e at most, in perchlorates, where our DFT code's match a calculation with all the electrons."}, "notes": ["A Bader charge is not an oxidation state: in a salt it's usually smaller, and in an alloy it also counts how the atoms share the space.", "Our own script averages the atoms' charges, and gives any maximum of the density on a bond between two like atoms of a non-metal or metalloid to those atoms.", "The values leave out spin–orbit coupling.", "The remaining notes are on the crystal's structure and ground state.", "Without spin–orbit coupling, a narrow gap in r²SCAN+rVV10 of a compound of Sb, Te, Hg or Tl can be too wide as well as too narrow.", "With spin–orbit coupling a gap in r²SCAN+rVV10 is usually too narrow, so it needn't be nearer the real one than the gap without."], "values": {"mean_charges_e": {"Ba": 1.36, "Sr": 1.41, "Sb": -2.01, "S": -1.52}, "mean_basin_volumes_Å3": {"Ba": 33.9, "Sr": 20.2, "Sb": 66.4, "S": 29.8}}, "structure": {"cell": {"a": 5.478, "c": 18.052}, "sites": [["Ba", "4e", 0, 0, 0.1763], ["Sr", "4c", 0, 0.5, 0], ["Sb", "4e", 0, 0, 0.3702], ["S", "2a", 0, 0, 0]], "relaxed_in": "r²SCAN+rVV10", "starting_structure": "a calculated one from the Alexandria database"}, "ground_state": {"method": "r²SCAN+rVV10", "program": "our DFT code", "energy_above_hull_meV_per_atom": 45, "magnetic_order": "none"}, "run_times": {"this_property": ["Our DFT code, r²SCAN+rVV10 single point with Bader charges (7 atoms, 147 k-points): 19 s on 4 vCPUs (AMD EPYC)."]}}